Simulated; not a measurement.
{"formula": "Sr2RuZnN", "space_group": "P4/mmm", "property": "orbital make-up of the electronic states", "method": {"name": "r²SCAN, with Löwdin's projections of the states", "program": "our DFT code", "known_error": "In our tests on 61 crystals, our DFT code and VASP agreed within 0.05 eV on a centre and 1 point on a share nine times in ten, but another choice of orbitals often changes a share by 10 to 60% of itself, and typically moves a centre by 0.1 eV, or by 0.3 for an early metal's d and 0.7 for a metal's p."}, "notes": ["Our DFT code projects the states on free atoms' orbitals, made orthogonal by Löwdin's method, and our own script averages over energy, so counts and shares are approximate.", "A shell's centre is the mean energy of the middle 80% of its filled states, over all its element's atoms, and its marks are the means around their 10% and 90% points. Its count includes its share of the bonds, so a formally empty shell has one too.", "What a shell has below the lowest energy that is counted, as in the 2s bands of N, O and F, is left out, so its count can be short.", "In our tests against measurement (in arXiv:1505.05245 and arXiv:2007.11150), r²SCAN put the d states of Zn and Cd 1.6 to 3.2 eV too high.", "Energies are from the Fermi level, and states are counted down to −12 eV, or −17 for Zn 3d. A shell may have gaps between its marks, so its centre is a mean and needn't be a level. Weight in a distant band can pull a mark far out, and the centre too.", "Densities of states are of both spins, and are converged to about 5%, except beside narrow peaks and in dips. Those at the Fermi level are averaged over about 0.1 eV, so beside a steep edge they take in its tail.", "The rest of the states lies in shells that aren't named, such as most elements' outer s, or in no orbital, as between the atoms. Most metals' empty p shells aren't projected on, so their neighbours' counts and shares take in part of that weight.", "The empty d shell of Sr is projected on for the shares, and not for the counts.", "The d shell of Sr is wide enough to take in part of the neighbours' states, so its weight at the Fermi level can be too high."], "structure": {"cell": {"a": 5.382, "c": 3.797}, "sites": [["Sr", "2e", 0, 0.5, 0.5], ["Ru", "1a", 0, 0, 0], ["Zn", "1c", 0.5, 0.5, 0], ["N", "1b", 0, 0, 0.5]], "relaxed_in": "r²SCAN", "starting_structure": "a calculated one from the Alexandria database"}, "values": {"filled_shells": {"Ru 4d": {"electrons_per_atom": 7.3, "centre_eV": -1.92, "lower_mark_eV": -5.1, "upper_mark_eV": -0.8}, "Zn 3d": {"electrons_per_atom": 10.0, "centre_eV": -7.41, "lower_mark_eV": -7.5, "upper_mark_eV": -7.4}, "N 2p": {"electrons_per_atom": 4.2, "centre_eV": -4.25, "lower_mark_eV": -6.1, "upper_mark_eV": -2.1}}, "states_at_the_fermi_level_per_eV_per_atom": 0.45, "mean_states_per_eV_per_atom_in_ranges_from_the_fermi_level": {"−1.5 to 0 eV": 0.84, "−0.3 to 0 eV": 0.49, "0 to 0.3 eV": 0.45, "0 to 1.5 eV": 0.47}, "shares_at_the_fermi_level_percent": {"Sr 4d": 45, "Ru 4d": 24, "N 2p": 7, "the rest": 23}, "states_at_the_fermi_level_per_eV_per_atom_of_its_element": {"Sr 4d": 0.51, "Ru 4d": 0.55, "Zn 3d": 0.004, "N 2p": 0.16}}, "ground_state": {"method": "r²SCAN", "program": "our DFT code", "energy_above_hull_meV_per_atom": 68, "magnetic_order": "none"}, "notes_on_the_results": {"notes": ["Within 1.5 eV of the Fermi level the density of states, per eV and atom and averaged over about 0.1 eV, is highest (2.11) at −1.30 eV. It stays above half of that from −1.63 to −1.07 eV, which reaches beyond those 1.5 eV. Within 1.5 eV of the Fermi level it is lowest (0.33) at +0.55 eV."]}, "run_times": {"this_property": ["Our DFT code, r²SCAN single point with density of states, 2 runs (5 atoms, 441 k-points, 2,448-point k-mesh for the density of states): 25 to 28 s each on 4 vCPUs (AMD EPYC).", "Of these, the runs added for the analysis of the shells (methods run: r²SCAN) used 1.7 vCPU-minutes.", "Of these, the runs added for the analysis of the Fermi level (methods run: r²SCAN) used 1.9 vCPU-minutes.", "A calculation may also rest on runs that weren't added for it."]}}